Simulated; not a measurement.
{"formula": "Ga3Sn5", "space_group": "P4/mmm", "property": "plasma frequency and Fermi velocity", "method": {"name": "r²SCAN", "program": "The DFT code and BoltzTraP2 26.3.1", "known_error": "In our tests on 28 metals, its plasma frequencies missed the measured ones by 13% in the median and were mostly too high, most of all in the magnets Fe and FeSn, at 1.7 and 2.6 times the measured."}, "notes": ["BoltzTraP2 interpolated the bands from 1683 irreducible k-points. The sums over the Fermi surface are at 300 K, without spin–orbit coupling. The plasma frequency is Drude's, unscreened. All electrons are taken to have one mean free path λ, which isn't calculated. Correlations that make electrons heavier are left out.", "The remaining notes are on the crystal's structure and ground state.", "r²SCAN puts grey tin, the reference for Sn, about 0.1 eV per atom too far below white tin, the metal (against the real difference in Mehl et al., arXiv:2010.07168). So a metal's formation energy can be about 0.1 eV too high for each Sn atom, as our fit to measured intermetallics also finds, with a wide scatter. That changes its energy above the hull only where elemental Sn is a competing phase."], "caution": "The crystal's structure or ground state is in some doubt; see the notes after the results.", "structure": {"cell": {"a": 3.9, "c": 12.649}, "sites": [["Ga", "1a", 0, 0, 0], ["Ga", "2h", 0.5, 0.5, 0.3854], ["Sn", "1b", 0, 0, 0.5], ["Sn", "2g", 0, 0, 0.2525], ["Sn", "2h", 0.5, 0.5, 0.1249]], "relaxed_in": "r²SCAN", "starting_structure": "a calculated one from the Alexandria database"}, "values": {"plasma_frequency_eV": 10.46, "rms_fermi_velocity_1e5_m_per_s": 14.6, "resistivity_times_mean_free_path_1e-16_ohm_m2": 6.84, "lowest_plasma_frequency_eV": 10.15, "highest_plasma_frequency_eV": 11.06, "resistivity_times_mean_free_path_along_best_axis_1e-16_ohm_m2": 6.25, "resistivity_times_mean_free_path_along_worst_axis_1e-16_ohm_m2": 7.18}, "ground_state": {"method": "r²SCAN", "program": "dft", "energy_above_hull_meV_per_atom": 228, "magnetic_order": "none"}, "notes_on_the_results": {"notes": ["The plasma frequency is 10.15 eV in the ab plane and 11.06 along c, with a root mean square of 10.46. On their own k-mesh, these sums have 0.47 states per eV and atom at the Fermi level.", "The resistivity times λ is 7.18 × 10⁻¹⁶ Ω m² in the ab plane and 6.25 along c, with a harmonic mean of 6.84.", "The remaining notes are on the crystal's structure and ground state.", "The crystal's relaxation moved far from the starting structure.", "Started from a learned potential's guess instead, DFT relaxes the crystal into another form, with space group P4/mmm and 23.76 Å³ per atom, which is 6 meV per atom lower, and which the energy above the hull doesn't count."]}, "run_times": {"this_property": ["r²SCAN single point with band energies (8 atoms, 256 k-points, bands at 56 k-points): 18 s on 4 vCPUs (AMD EPYC).", "r²SCAN single point with band energies, 8 runs (8 atoms, 256 k-points): from 7 s (bands at 126 k-points) to 38 s (bands at 1,683 k-points) on 16 vCPUs (AMD EPYC), summing to 1.9 min.", "BoltzTraP2, band interpolation and Boltzmann transport, 5 runs (8 atoms, 10 bands): from 17 s (270 irreducible k-points) to 31 s (1,683 irreducible k-points) on 4 vCPUs (AMD EPYC), summing to 2.0 min.", "Together these used 40 vCPU-minutes."]}}